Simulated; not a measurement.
{"material": "amorphous SiO₂/largely crystalline HfO₂ with an oxide layer of 75% Al and 25% Nb", "family": "dipole layers between amorphous silica and largely crystalline hafnia", "design": {"dopant": "Nb", "codopant": "Al", "share": 75}, "added_cations_1e14_per_cm2": {"Al": 5.44, "Nb": 1.81}, "method": "Learned potentials made this structure. NEP89 quenched the two films, and PET-MAD relaxed them, and then, with every mass set to 25 u, melted the middle of the stack at 5000 K, held it at 3200 K for 4.5 ps, cooled it to 1400 K in 9 ps and then to 100 K, and relaxed it. r²SCAN at 500 eV (PAW, Γ point, dipole correction) then relaxed it for up to 12 steps, towards 0.12 eV/Å. Atoms tagged 0 stayed where the potentials put them, and those tagged 2 moved as one body. The undoped stacks' and crystalline oxides' values were calculated beforehand in the DFT code, with the same PAW files. A threshold shift is the vacuum step of a blank, which is the same stack with a layer of HfO₂, less this stack's.", "check_against_measurements": "This method missed its check: for six elements, differences between mean shifts were 0.32 V off, where 0.25 was allowed and predicting no change gives 0.44. That supports a large change's direction, and not its size. The other quantities are unchecked. Measured with Al alone, in other stacks: +40 mV for each 10¹⁴/cm² (Suarez-Segovia et al., IEEE Electron Device Letters), and +0.12 V for 0.56 nm of its oxide (Zheng et al., IEEE Transactions on Electron Devices, 2022). No measured shift was compared for Nb.", "limits": "There is no silicon channel, gate metal or fixed charge, and the layer was put at the interface by hand. The potentials have no explicit long-range electrostatics. PET-MAD's energies favour large dipoles more than r²SCAN's do, so it probably exaggerates differences between layers. The slab's free faces can set its gap. The melt's height is fixed by an assumed volume for each oxide, which the added thickness mostly repeats.", "note": "This is one small glass. Its step scatters from glass to glass by 0.6 to 1.2 V, depending on the layer, so only the mean of many is a prediction. A state's shares are as the DFT code divides it among the atoms, and another division would give other shares.", "zero_of_the_shifts": "The blank only adds HfO₂ to HfO₂, which should shift nothing, yet its vacuum step lies 0.26 ± 0.05 V from that of the stack with no layer, for an unknown cause. So the zero of these shifts is unsure by about that much, and those from the blank were mostly more negative than the measured ones.", "threshold_shift_of_all_cells_V": {"mean": 0.291, "standard_error": 0.074, "cells": 128, "mean_from_the_stack_with_no_layer": 0.556}, "r2SCAN": {"vacuum_step_hafnia_less_silica_eV": -2.322, "slab_gap_eV": 3.139, "highest_filled_state_shares": {"O": 0.96, "Si": 0.03, "Hf": 0.0, "Al": 0.01, "Nb": 0.0}, "lowest_empty_state_shares": {"O": 0.35, "Si": 0.01, "Hf": 0.06, "Al": 0.0, "Nb": 0.58}, "threshold_shift_V": 0.751, "largest_force_left_eV_per_angstrom": 0.107, "dopants": {"Al": {"effective_coordination_number": 4.08, "oxygen_bond_angstrom": 1.79, "share_of_its_oxygens_on_Si": 0.55, "share_of_its_oxygens_on_Hf": 0.45}, "Nb": {"effective_coordination_number": 4.3, "oxygen_bond_angstrom": 1.903, "share_of_its_oxygens_on_Si": 0.2, "share_of_its_oxygens_on_Hf": 0.6}}, "Si_O_Si_bridges": 40, "oxygens_on_one_Si": 16, "O_O_bonds": 0}, "structure_from_the_learned_potentials": {"cell_angstrom": [10.5, 10.5, 29.0], "elements": "O Si Si O O Si Si O O Si O O O O O O Si Si O O O O O Si O O O O O Si O O Si Si Si O O O O O Si O Si O O Si O Si O O O O O O Si Si Si O Si O Si O O O O O Si Si Si O O O O O O O Hf O O Hf Hf O Hf O Hf O O Hf O O O Hf O O Hf O Hf O O Hf O O O O Hf O O O Hf Hf O O O Hf O Hf O Hf O O O Hf O Hf O Hf O O O Hf O O Hf O O Hf O Hf O O O Hf O O O O O Al O O Nb O O O O O O Al Al O O Al Al Al O Nb", "tags": "0111011010010010000011001111000001011000110100110100011000110100110110001221211212112121121222211112112222122112222121112112211212111221221121221111111111111111111111", "positions_angstrom": [[3.617, 1.126, 7.576], [9.07, 1.301, 12.195], [1.196, 1.839, 13.71], [7.285, 0.174, 9.753], [2.63, 7.328, 5.749], [4.758, 4.009, 12.552], [3.221, 1.574, 11.631], [6.095, 4.151, 5.986], [6.525, 9.012, 14.151], [1.507, 3.139, 6.372], [9.418, 0.23, 6.203], [1.858, 8.296, 10.158], [2.141, 4.634, 6.133], [0.182, 6.115, 6.195], [6.404, 3.005, 10.284], [10.441, 2.784, 6.039], [6.279, 2.517, 6.176], [1.749, 6.162, 6.525], [7.219, 9.412, 7.054], [8.988, 1.961, 8.126], [8.268, 2.725, 12.407], [9.478, 1.25, 10.645], [2.459, 2.173, 5.475], [8.832, 9.543, 7.155], [4.056, 4.277, 14.014], [4.27, 7.513, 11.735], [8.04, 8.055, 10.45], [3.444, 0.057, 11.998], [9.32, 8.074, 6.759], [2.61, 7.685, 8.845], [4.846, 8.746, 6.516], [6.202, 2.205, 7.775], [6.778, 5.261, 6.976], [7.473, 10.344, 14.102], [9.443, 6.507, 7.131], [1.369, 8.11, 12.846], [0.907, 3.022, 14.808], [1.699, 2.822, 7.967], [9.465, 6.393, 8.762], [7.808, 2.2, 5.724], [1.271, 7.374, 11.406], [4.53, 4.974, 11.28], [3.26, 8.761, 6.292], [8.194, 5.383, 10.879], [5.09, 1.649, 5.46], [9.194, 1.832, 6.501], [2.868, 1.682, 10.068], [6.827, 9.14, 10.228], [9.324, 9.931, 8.654], [6.378, 4.168, 12.866], [3.969, 6.852, 9.158], [2.619, 8.9, 7.77], [6.53, 4.688, 8.476], [8.329, 10.437, 12.748], [4.346, 3.698, 15.507], [3.077, 2.262, 8.603], [6.088, 8.315, 7.422], [6.265, 6.781, 6.932], [8.935, 6.692, 10.294], [1.996, 2.326, 12.418], [3.602, 1.123, 5.945], [4.481, 2.482, 12.133], [8.343, 5.433, 6.632], [1.749, 6.509, 8.132], [5.964, 9.48, 11.522], [10.244, 6.954, 11.196], [5.746, 3.326, 8.853], [8.717, 0.788, 9.279], [3.791, 6.346, 10.798], [5.972, 8.356, 9.055], [3.092, 10.142, 5.442], [4.138, 3.494, 8.703], [2.732, 9.673, 16.247], [0.419, 7.938, 21.534], [0.468, 9.689, 23.489], [7.807, 10.368, 15.732], [1.834, 9.687, 22.014], [3.839, 4.614, 16.754], [6.719, 1.431, 17.664], [7.082, 2.68, 22.033], [0.586, 7.647, 19.415], [5.671, 0.935, 21.544], [7.92, 2.916, 18.342], [4.07, 1.06, 18.173], [9.674, 4.432, 23.125], [1.631, 1.021, 17.956], [8.526, 9.685, 23.554], [0.281, 4.407, 19.405], [2.172, 7.033, 15.657], [8.194, 4.43, 21.746], [1.968, 0.592, 14.388], [7.082, 6.182, 22.032], [3.269, 9.685, 23.549], [8.528, 6.185, 23.554], [1.833, 2.686, 22.012], [6.832, 9.764, 19.834], [5.669, 8.098, 19.288], [4.312, 9.601, 19.748], [9.491, 10.299, 18.522], [7.086, 9.682, 22.028], [1.387, 9.668, 19.843], [4.349, 3.46, 19.254], [5.712, 2.681, 23.505], [5.667, 4.43, 21.546], [1.832, 6.187, 22.014], [2.948, 7.938, 21.73], [9.576, 6.06, 19.833], [8.197, 7.932, 21.741], [9.672, 7.934, 23.124], [3.52, 6.644, 17.093], [9.561, 2.689, 19.521], [5.668, 7.926, 21.546], [8.527, 2.68, 23.558], [9.674, 0.934, 23.123], [5.713, 6.179, 23.505], [2.891, 9.793, 18.31], [0.417, 4.436, 21.533], [5.631, 0.858, 19.457], [6.881, 2.456, 19.968], [8.661, 3.883, 14.967], [0.47, 2.687, 23.49], [2.922, 2.813, 18.106], [9.377, 2.086, 16.851], [4.416, 4.435, 23.127], [5.712, 9.683, 23.496], [1.562, 8.652, 14.756], [1.601, 5.975, 19.857], [2.951, 0.935, 21.728], [6.804, 4.58, 18.332], [4.416, 7.934, 23.127], [9.807, 7.526, 17.855], [6.832, 6.391, 19.956], [0.281, 1.0, 19.407], [2.947, 4.439, 21.73], [0.468, 6.185, 23.491], [8.95, 9.192, 17.023], [0.422, 0.94, 21.532], [4.417, 0.934, 23.125], [1.16, 3.924, 17.535], [1.65, 2.778, 19.853], [8.199, 0.933, 21.738], [8.177, 6.235, 18.432], [3.27, 2.686, 23.541], [3.27, 6.188, 23.546], [5.916, 3.147, 15.53], [4.55, 6.308, 18.933], [9.25, 4.599, 17.667], [4.412, 9.144, 12.199], [7.277, 7.949, 17.748], [3.4, 2.404, 15.934], [10.125, 3.524, 16.122], [6.907, 1.41, 14.214], [4.994, 0.269, 15.631], [4.622, 8.549, 17.436], [10.296, 9.015, 15.59], [3.84, 8.868, 13.984], [10.264, 1.325, 13.249], [5.425, 4.835, 19.554], [7.414, 3.942, 11.319], [2.185, 7.85, 18.209], [5.002, 6.876, 15.642], [7.321, 3.167, 14.027], [3.27, 0.691, 15.557], [6.344, 1.322, 15.96], [2.221, 6.045, 11.189], [5.051, 8.681, 15.345]]}, "structure_after_r2SCAN": {"cell_angstrom": [10.5, 10.5, 29.0], "elements": "O Si Si O O Si Si O O Si O O O O O O Si Si O O O O O Si O O O O O Si O O Si Si Si O O O O O Si O Si O O Si O Si O O O O O O Si Si Si O Si O Si O O O O O Si Si Si O O O O O O O Hf O O Hf Hf O Hf O Hf O O Hf O O O Hf O O Hf O Hf O O Hf O O O O Hf O O O Hf Hf O O O Hf O Hf O Hf O O O Hf O Hf O Hf O O O Hf O O Hf O O Hf O Hf O O O Hf O O O O O Al O O Nb O O O O O O Al Al O O Al Al Al O Nb", "tags": "0111011010010010000011001111000001011000110100110100011000110100110110001221211212112121121222211112112222122112222121112112211212111221221121221111111111111111111111", "positions_angstrom": [[3.617, 1.126, 7.576], [9.187, 1.318, 12.14], [1.305, 1.839, 13.656], [7.31, 0.185, 9.764], [2.63, 7.328, 5.749], [4.849, 3.999, 12.492], [3.297, 1.56, 11.603], [6.095, 4.151, 5.986], [6.696, 9.028, 14.131], [1.507, 3.139, 6.372], [9.418, 0.23, 6.203], [1.863, 8.293, 10.159], [2.141, 4.634, 6.133], [0.182, 6.115, 6.195], [6.43, 2.987, 10.271], [10.441, 2.784, 6.039], [6.279, 2.517, 6.176], [1.749, 6.162, 6.525], [7.219, 9.412, 7.054], [8.988, 1.961, 8.126], [8.388, 2.747, 12.336], [9.57, 1.25, 10.592], [2.459, 2.173, 5.475], [8.832, 9.543, 7.155], [4.172, 4.323, 13.952], [4.302, 7.484, 11.716], [8.073, 8.062, 10.432], [3.498, 0.04, 11.965], [9.32, 8.074, 6.759], [2.61, 7.685, 8.845], [4.846, 8.746, 6.516], [6.202, 2.205, 7.775], [6.778, 5.261, 6.976], [7.63, 10.371, 14.039], [9.443, 6.507, 7.131], [1.443, 8.086, 12.826], [1.089, 3.038, 14.737], [1.699, 2.822, 7.967], [9.465, 6.393, 8.762], [7.808, 2.2, 5.724], [1.299, 7.354, 11.392], [4.57, 4.951, 11.229], [3.26, 8.761, 6.292], [8.221, 5.394, 10.868], [5.09, 1.649, 5.46], [9.194, 1.832, 6.501], [2.922, 1.653, 10.055], [6.86, 9.14, 10.208], [9.324, 9.931, 8.654], [6.468, 4.155, 12.794], [3.969, 6.852, 9.158], [2.619, 8.9, 7.77], [6.53, 4.688, 8.476], [8.451, 10.44, 12.666], [4.503, 3.731, 15.42], [3.077, 2.262, 8.603], [6.088, 8.315, 7.422], [6.265, 6.781, 6.932], [8.96, 6.7, 10.284], [2.068, 2.334, 12.352], [3.602, 1.123, 5.945], [4.556, 2.455, 12.137], [8.343, 5.433, 6.632], [1.749, 6.509, 8.132], [6.022, 9.457, 11.526], [10.267, 6.949, 11.204], [5.746, 3.326, 8.853], [8.738, 0.793, 9.268], [3.816, 6.324, 10.771], [5.972, 8.356, 9.055], [3.092, 10.142, 5.442], [4.138, 3.494, 8.703], [2.968, 9.698, 16.165], [0.672, 8.017, 21.416], [0.72, 9.768, 23.371], [8.016, 10.419, 15.649], [2.086, 9.766, 21.896], [4.041, 4.638, 16.689], [6.947, 1.497, 17.551], [7.335, 2.76, 21.914], [0.819, 7.73, 19.3], [5.924, 1.014, 21.426], [8.162, 2.974, 18.232], [4.315, 1.126, 18.07], [9.927, 4.51, 23.006], [1.878, 1.08, 17.846], [8.779, 9.764, 23.436], [0.52, 4.488, 19.287], [2.357, 7.062, 15.612], [8.446, 4.509, 21.628], [2.094, 0.6, 14.338], [7.335, 6.26, 21.914], [3.522, 9.764, 23.43], [8.781, 6.264, 23.436], [2.086, 2.765, 21.893], [7.087, 9.837, 19.709], [5.912, 8.161, 19.174], [4.569, 9.669, 19.653], [9.748, 10.341, 18.436], [7.338, 9.762, 21.91], [1.639, 9.754, 19.743], [4.608, 3.502, 19.157], [5.965, 2.76, 23.387], [5.92, 4.509, 21.428], [2.085, 6.266, 21.896], [3.201, 8.017, 21.612], [9.811, 6.129, 19.722], [8.45, 8.012, 21.623], [9.925, 8.012, 23.006], [3.722, 6.674, 17.024], [9.809, 2.768, 19.416], [5.921, 8.005, 21.427], [8.78, 2.759, 23.44], [9.927, 1.013, 23.005], [5.966, 6.258, 23.387], [3.143, 9.861, 18.223], [0.67, 4.515, 21.414], [5.878, 0.931, 19.345], [7.143, 2.518, 19.857], [8.798, 3.871, 14.911], [0.722, 2.766, 23.372], [3.158, 2.873, 18.016], [9.642, 2.131, 16.79], [4.668, 4.514, 23.008], [5.965, 9.762, 23.377], [1.755, 8.674, 14.691], [1.84, 6.051, 19.735], [3.204, 1.014, 21.61], [7.042, 4.636, 18.235], [4.668, 8.013, 23.008], [10.039, 7.594, 17.751], [7.081, 6.464, 19.841], [0.523, 1.072, 19.287], [3.2, 4.518, 21.612], [0.721, 6.264, 23.372], [9.162, 9.258, 16.936], [0.674, 1.02, 21.414], [4.67, 1.012, 23.007], [1.384, 3.984, 17.435], [1.9, 2.851, 19.744], [8.452, 1.012, 21.62], [8.417, 6.301, 18.319], [3.523, 2.765, 23.423], [3.523, 6.267, 23.427], [6.069, 3.181, 15.435], [4.789, 6.362, 18.851], [9.474, 4.676, 17.549], [4.454, 9.122, 12.133], [7.5, 8.01, 17.63], [3.572, 2.435, 15.834], [10.314, 3.591, 16.021], [7.06, 1.436, 14.134], [5.16, 0.316, 15.532], [4.84, 8.591, 17.363], [10.509, 9.081, 15.522], [3.975, 8.887, 13.921], [10.358, 1.336, 13.224], [5.668, 4.888, 19.441], [7.483, 3.927, 11.25], [2.425, 7.927, 18.13], [5.163, 6.917, 15.559], [7.46, 3.199, 13.946], [3.432, 0.726, 15.46], [6.498, 1.38, 15.868], [2.248, 6.028, 11.176], [5.204, 8.726, 15.277]]}, "run_times": ["melt and quench of 2 cells with the learned potential PET-MAD, 64 runs (166 atoms): 2,433 to 7,485 s each on 4 vCPUs (AMD EPYC, Intel Xeon).", "r²SCAN relaxation, 128 runs (166 atoms): 93 to 1,123 s each on 16 vCPUs (AMD EPYC, Intel Xeon).", "HSE06 single point, 4 runs (166 atoms): 483 to 681 s each on 16 vCPUs (AMD EPYC)."]}